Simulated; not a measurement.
{"formula": "Ti2PtGa", "space_group": "P4/mmm", "property": "plasma frequency and Fermi velocity", "method": {"name": "r²SCAN", "program": "The DFT code and BoltzTraP2 26.3.1", "known_error": "In our tests on 28 metals, its plasma frequencies missed the measured ones by 13% in the median and were mostly too high, most of all in the magnets Fe and FeSn, at 1.7 and 2.6 times the measured."}, "notes": ["BoltzTraP2 interpolated the bands from 400 irreducible k-points. The sums over the Fermi surface are at 300 K, without spin–orbit coupling. The plasma frequency is Drude's, unscreened. All electrons are taken to have one mean free path λ, which isn't calculated. Correlations that make electrons heavier are left out.", "These are the figures of the magnetic order that is given, and can change much with that order.", "The remaining notes are on the crystal's structure and ground state.", "r²SCAN can give a metal moments that are too large, or that the real one lacks, and can choose the wrong order."], "structure": {"cell": {"a": 3.957, "c": 3.966}, "sites": [["Ti", "2e", 0, 0.5, 0.5], ["Pt", "1a", 0, 0, 0], ["Ga", "1c", 0.5, 0.5, 0]], "relaxed_in": "r²SCAN", "starting_structure": "a calculated one from the Alexandria database"}, "values": {"plasma_frequency_eV": 4.6, "rms_fermi_velocity_1e5_m_per_s": 4.64, "resistivity_times_mean_free_path_1e-16_ohm_m2": 11.2, "lowest_plasma_frequency_eV": 3.63, "highest_plasma_frequency_eV": 5.02, "resistivity_times_mean_free_path_along_best_axis_1e-16_ohm_m2": 9.43, "resistivity_times_mean_free_path_along_worst_axis_1e-16_ohm_m2": 17.8}, "ground_state": {"method": "r²SCAN", "program": "dft", "energy_above_hull_meV_per_atom": 10, "magnetic_order": "antiferromagnetic"}, "notes_on_the_results": {"notes": ["The plasma frequency is 5.02 eV in the ab plane and 3.63 along c, with a root mean square of 4.60. On their own k-mesh, these sums have 0.58 states per eV and atom at the Fermi level.", "The resistivity times λ is 9.43 × 10⁻¹⁶ Ω m² in the ab plane and 17.8 along c, with a harmonic mean of 11.2."]}, "run_times": {"this_property": ["r²SCAN single point with band energies, 5 runs (8 atoms, 1,728 k-points, spin-polarised): from 20 s (bands at 72 k-points) to 34 s (bands at 320 k-points) on 16 vCPUs (AMD EPYC), summing to 2.3 min.", "BoltzTraP2, band interpolation and Boltzmann transport, 3 runs (8 atoms, 18 bands): from 8 s (165 irreducible k-points) to 15 s (400 irreducible k-points) on 4 vCPUs (Intel Xeon), summing to 37 s.", "Together these used 39 vCPU-minutes."]}}